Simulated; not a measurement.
{"material": "amorphous SiO₂/largely crystalline HfO₂ with an oxide layer of 75% Al and 25% Ge", "family": "dipole layers between amorphous silica and largely crystalline hafnia", "design": {"dopant": "Ge", "codopant": "Al", "share": 75}, "added_cations_1e14_per_cm2": {"Al": 5.44, "Ge": 1.81}, "method": "Learned potentials made this structure. NEP89 quenched the two films, and PET-MAD relaxed them, and then, with every mass set to 25 u, melted the middle of the stack at 5000 K, held it at 3200 K for 4.5 ps, cooled it to 1400 K in 9 ps and then to 100 K, and relaxed it. r²SCAN at 500 eV (PAW, Γ point, dipole correction) then relaxed it for up to 12 steps, towards 0.12 eV/Å. Atoms tagged 0 stayed where the potentials put them, and those tagged 2 moved as one body. The undoped stacks' and crystalline oxides' values were calculated beforehand in the DFT code, with the same PAW files. A threshold shift is the vacuum step of a blank, which is the same stack with a layer of HfO₂, less this stack's.", "check_against_measurements": "This method missed its check: for six elements, differences between mean shifts were 0.32 V off, where 0.25 was allowed and predicting no change gives 0.44. That supports a large change's direction, and not its size. The other quantities are unchecked. Measured with Al alone, in other stacks: +40 mV for each 10¹⁴/cm² (Suarez-Segovia et al., IEEE Electron Device Letters), and +0.12 V for 0.56 nm of its oxide (Zheng et al., IEEE Transactions on Electron Devices, 2022). No measured shift was compared for Ge.", "limits": "There is no silicon channel, gate metal or fixed charge, and the layer was put at the interface by hand. The potentials have no explicit long-range electrostatics. PET-MAD's energies favour large dipoles more than r²SCAN's do, so it probably exaggerates differences between layers. The slab's free faces can set its gap. The melt's height is fixed by an assumed volume for each oxide, which the added thickness mostly repeats.", "note": "This is one small glass. Its step scatters from glass to glass by 0.6 to 1.2 V, depending on the layer, so only the mean of many is a prediction. A state's shares are as the DFT code divides it among the atoms, and another division would give other shares.", "zero_of_the_shifts": "The blank only adds HfO₂ to HfO₂, which should shift nothing, yet its vacuum step lies 0.26 ± 0.05 V from that of the stack with no layer, for an unknown cause. So the zero of these shifts is unsure by about that much, and those from the blank were mostly more negative than the measured ones.", "threshold_shift_of_all_cells_V": {"mean": 0.224, "standard_error": 0.083, "cells": 125, "mean_from_the_stack_with_no_layer": 0.476}, "r2SCAN": {"vacuum_step_hafnia_less_silica_eV": -0.55, "slab_gap_eV": 3.966, "highest_filled_state_shares": {"O": 0.95, "Si": 0.0, "Hf": 0.05, "Al": 0.0, "Ge": 0.0}, "lowest_empty_state_shares": {"O": 0.52, "Si": 0.02, "Hf": 0.34, "Al": 0.03, "Ge": 0.09}, "threshold_shift_V": -1.009, "largest_force_left_eV_per_angstrom": 0.113, "dopants": {"Al": {"effective_coordination_number": 3.89, "oxygen_bond_angstrom": 1.758, "share_of_its_oxygens_on_Si": 0.42, "share_of_its_oxygens_on_Hf": 0.58}, "Ge": {"effective_coordination_number": 4.56, "oxygen_bond_angstrom": 1.806, "share_of_its_oxygens_on_Si": 0.11, "share_of_its_oxygens_on_Hf": 0.78}}, "Si_O_Si_bridges": 43, "oxygens_on_one_Si": 10, "O_O_bonds": 0}, "structure_from_the_learned_potentials": {"cell_angstrom": [10.5, 10.5, 29.0], "elements": "O O Si O O O O Si Si O O Si O O O Si O O Si Si Si O O Si O O O Si O O Si Si O O O O O Si Si O O O Si Si O O Si O O Si O O O O O O O O O Si O Si Si O O O O Si Si O O Si O Hf O Hf O Hf Hf O O Hf Hf O O O O Hf O O O O O O O Hf O Hf O Hf O Hf O O Hf O O Hf O O O Hf O Hf O O O O O Hf O O O Hf O O O O Hf Hf O Hf Hf Hf O O O Hf O O O O O Hf O O Al O Al Al O O O O Al O Ge O Al O O O Ge Al O", "tags": "011101000101001110010010000011001100010010101110111010100001101011110111112211121121222211222112111112122111222222221111121112121221121222211222111111111111111111111", "positions_angstrom": [[2.293, 9.936, 7.409], [7.861, 0.586, 10.14], [5.182, 7.673, 12.378], [0.228, 6.611, 10.041], [10.026, 10.475, 7.614], [8.795, 6.177, 17.445], [7.614, 9.796, 6.305], [3.198, 8.731, 6.814], [0.568, 2.601, 8.882], [3.725, 1.041, 12.716], [9.346, 1.275, 5.517], [4.111, 10.225, 13.615], [1.461, 1.271, 8.89], [9.196, 4.045, 5.648], [7.098, 4.538, 13.281], [6.611, 6.295, 9.972], [9.248, 6.094, 12.139], [6.15, 9.936, 8.461], [1.002, 10.329, 8.308], [6.905, 3.709, 11.829], [3.392, 6.002, 7.691], [3.493, 7.612, 7.967], [9.8, 4.492, 14.262], [0.441, 7.893, 6.014], [5.853, 1.203, 6.499], [0.282, 7.858, 7.656], [1.754, 5.787, 7.757], [6.083, 5.442, 6.956], [0.748, 6.255, 15.585], [5.627, 2.766, 12.106], [0.398, 6.431, 8.466], [9.341, 2.633, 6.438], [6.68, 4.797, 10.671], [3.674, 2.525, 10.375], [2.081, 8.043, 5.742], [0.166, 2.857, 7.34], [4.703, 9.292, 6.333], [3.087, 3.986, 9.938], [6.062, 10.117, 6.844], [10.09, 9.16, 5.433], [3.263, 4.857, 11.292], [6.029, 2.026, 8.96], [3.312, 5.217, 12.879], [9.2, 10.286, 6.209], [0.846, 9.535, 9.739], [1.527, 3.751, 9.532], [0.188, 9.714, 11.21], [9.614, 5.577, 7.87], [10.026, 0.692, 11.489], [4.53, 1.721, 11.481], [9.697, 2.543, 9.705], [6.267, 6.156, 8.399], [6.513, 7.941, 13.226], [4.55, 5.86, 6.489], [1.192, 9.462, 12.432], [10.116, 6.56, 5.502], [7.469, 5.895, 6.183], [5.995, 3.833, 6.96], [8.076, 2.392, 7.417], [6.347, 0.563, 9.597], [6.707, 4.842, 16.07], [9.087, 5.544, 6.294], [8.93, 1.625, 10.767], [3.85, 4.76, 8.66], [9.51, 8.608, 11.335], [4.268, 9.008, 12.563], [5.582, 7.225, 10.845], [9.394, 7.065, 10.896], [6.465, 2.39, 7.442], [8.181, 2.728, 11.702], [8.075, 6.956, 9.978], [0.853, 5.087, 14.532], [6.484, 4.703, 19.85], [9.38, 2.373, 18.63], [4.712, 0.517, 21.558], [8.204, 1.779, 23.136], [8.977, 1.136, 16.656], [1.562, 6.812, 19.738], [1.937, 3.889, 18.292], [6.45, 2.93, 23.565], [3.372, 3.697, 16.986], [6.804, 0.907, 15.711], [9.951, 4.365, 22.034], [9.843, 0.513, 19.332], [4.712, 5.767, 21.552], [9.958, 0.489, 23.511], [1.201, 0.522, 21.553], [4.706, 7.027, 23.134], [7.59, 2.942, 18.081], [6.862, 7.238, 19.144], [9.96, 8.18, 23.564], [8.208, 8.495, 21.75], [4.709, 8.494, 21.745], [6.33, 9.744, 19.834], [4.946, 5.489, 17.874], [4.705, 1.779, 23.137], [4.851, 2.254, 18.942], [5.692, 3.642, 17.826], [3.596, 10.357, 17.615], [8.451, 5.73, 19.457], [6.687, 7.937, 16.416], [1.202, 1.78, 23.135], [1.05, 0.213, 16.918], [1.201, 3.246, 21.744], [1.204, 7.03, 23.13], [2.976, 10.098, 20.015], [10.44, 3.246, 17.133], [0.048, 7.304, 17.151], [6.461, 0.489, 23.508], [4.704, 3.241, 21.742], [2.954, 5.737, 23.496], [9.957, 9.617, 22.037], [8.2, 5.773, 21.553], [2.953, 4.36, 22.031], [8.202, 3.246, 21.746], [1.196, 5.77, 21.55], [6.34, 0.079, 17.436], [2.797, 4.748, 19.868], [9.153, 8.983, 17.386], [9.964, 2.554, 15.321], [3.41, 7.428, 19.653], [2.955, 8.177, 23.562], [1.503, 2.071, 18.926], [4.717, 0.364, 19.292], [9.695, 4.099, 19.773], [6.455, 5.737, 23.51], [9.906, 7.015, 19.709], [6.455, 8.179, 23.567], [5.046, 6.338, 19.563], [6.46, 9.612, 22.039], [8.212, 0.522, 21.555], [1.267, 0.082, 19.032], [7.28, 8.964, 18.178], [6.453, 4.364, 22.036], [1.411, 3.612, 15.002], [9.952, 2.931, 23.564], [2.955, 0.488, 23.504], [8.206, 7.027, 23.138], [2.954, 2.929, 23.562], [4.291, 6.485, 13.019], [1.147, 8.463, 18.445], [1.207, 8.497, 21.74], [9.951, 5.738, 23.506], [2.958, 9.613, 22.037], [1.758, 5.547, 13.276], [7.961, 2.482, 14.778], [6.624, 3.67, 14.831], [2.789, 9.736, 14.654], [7.463, 6.333, 16.337], [7.276, 8.343, 14.706], [3.896, 4.125, 13.937], [8.115, 9.867, 15.011], [5.61, 2.588, 15.823], [8.242, 6.805, 14.796], [8.568, 5.592, 13.586], [5.299, 0.457, 10.807], [9.726, 10.123, 16.039], [3.1, 1.579, 15.258], [3.187, 3.277, 15.299], [0.088, 0.713, 14.607], [1.147, 5.793, 18.076], [5.432, 10.441, 14.544], [2.697, 0.272, 16.242], [1.039, 9.725, 14.094], [0.202, 8.766, 15.361]]}, "structure_after_r2SCAN": {"cell_angstrom": [10.5, 10.5, 29.0], "elements": "O O Si O O O O Si Si O O Si O O O Si O O Si Si Si O O Si O O O Si O O Si Si O O O O O Si Si O O O Si Si O O Si O O Si O O O O O O O O O Si O Si Si O O O O Si Si O O Si O Hf O Hf O Hf Hf O O Hf Hf O O O O Hf O O O O O O O Hf O Hf O Hf O Hf O O Hf O O Hf O O O Hf O Hf O O O O O Hf O O O Hf O O O O Hf Hf O Hf Hf Hf O O O Hf O O O O O Hf O O Al O Al Al O O O O Al O Ge O Al O O O Ge Al O", "tags": "011101000101001110010010000011001100010010101110111010100001101011110111112211121121222211222112111112122111222222221111121112121221121222211222111111111111111111111", "positions_angstrom": [[2.293, 9.936, 7.409], [7.891, 0.566, 10.092], [5.182, 7.63, 12.358], [0.228, 6.607, 10.035], [10.026, 10.475, 7.614], [8.858, 6.062, 17.362], [7.614, 9.796, 6.305], [3.198, 8.731, 6.814], [0.568, 2.601, 8.882], [3.733, 1.005, 12.675], [9.346, 1.275, 5.517], [4.144, 10.189, 13.569], [1.461, 1.271, 8.89], [9.196, 4.045, 5.648], [7.119, 4.471, 13.265], [6.623, 6.28, 9.969], [9.243, 6.062, 12.11], [6.15, 9.936, 8.461], [1.002, 10.329, 8.308], [6.91, 3.681, 11.807], [3.392, 6.002, 7.691], [3.493, 7.612, 7.967], [9.829, 4.387, 14.17], [0.441, 7.893, 6.014], [5.853, 1.203, 6.499], [0.282, 7.858, 7.656], [1.754, 5.787, 7.757], [6.083, 5.442, 6.956], [0.787, 6.144, 15.49], [5.615, 2.76, 12.055], [0.398, 6.431, 8.466], [9.341, 2.633, 6.438], [6.721, 4.779, 10.65], [3.667, 2.477, 10.33], [2.081, 8.043, 5.742], [0.166, 2.857, 7.34], [4.703, 9.292, 6.333], [3.1, 3.956, 9.922], [6.062, 10.117, 6.844], [10.09, 9.16, 5.433], [3.331, 4.809, 11.266], [6.029, 2.026, 8.96], [3.334, 5.166, 12.851], [9.2, 10.286, 6.209], [0.842, 9.513, 9.711], [1.535, 3.746, 9.525], [0.205, 9.69, 11.189], [9.614, 5.577, 7.87], [10.046, 0.67, 11.466], [4.531, 1.695, 11.451], [9.702, 2.541, 9.704], [6.267, 6.156, 8.399], [6.518, 7.855, 13.204], [4.55, 5.86, 6.489], [1.256, 9.417, 12.357], [10.116, 6.56, 5.502], [7.469, 5.895, 6.183], [5.995, 3.833, 6.96], [8.076, 2.392, 7.417], [6.366, 0.562, 9.59], [6.794, 4.726, 16.043], [9.087, 5.544, 6.294], [8.943, 1.6, 10.752], [3.85, 4.76, 8.66], [9.523, 8.592, 11.337], [4.303, 8.984, 12.503], [5.572, 7.182, 10.825], [9.393, 7.053, 10.89], [6.465, 2.39, 7.442], [8.172, 2.684, 11.679], [8.075, 6.968, 9.969], [0.875, 4.975, 14.445], [6.531, 4.567, 19.736], [9.45, 2.199, 18.554], [4.766, 0.375, 21.458], [8.258, 1.637, 23.037], [9.039, 1.021, 16.586], [1.617, 6.67, 19.644], [1.924, 3.762, 18.215], [6.504, 2.788, 23.466], [3.378, 3.582, 16.938], [6.853, 0.813, 15.671], [10.004, 4.222, 21.934], [9.86, 0.303, 19.25], [4.765, 5.625, 21.452], [10.011, 0.346, 23.411], [1.254, 0.38, 21.453], [4.76, 6.884, 23.034], [7.647, 2.763, 18.019], [6.932, 7.103, 19.046], [10.013, 8.038, 23.464], [8.261, 8.353, 21.651], [4.762, 8.352, 21.645], [6.372, 9.594, 19.758], [4.992, 5.373, 17.796], [4.758, 1.637, 23.037], [4.878, 2.121, 18.868], [5.759, 3.528, 17.807], [3.662, 10.248, 17.514], [8.519, 5.599, 19.365], [6.735, 7.85, 16.366], [1.255, 1.637, 23.036], [1.088, 0.086, 16.834], [1.254, 3.104, 21.644], [1.257, 6.888, 23.031], [3.028, 9.98, 19.914], [10.444, 3.154, 17.039], [0.098, 7.192, 17.05], [6.514, 0.346, 23.408], [4.757, 3.099, 21.642], [3.007, 5.595, 23.396], [10.01, 9.474, 21.937], [8.253, 5.63, 21.454], [3.006, 4.218, 21.932], [8.255, 3.103, 21.646], [1.249, 5.628, 21.451], [6.418, -0.05, 17.379], [2.816, 4.609, 19.767], [9.217, 8.864, 17.281], [10.01, 2.453, 15.243], [3.461, 7.299, 19.557], [3.008, 8.035, 23.462], [1.404, 1.94, 18.818], [4.774, 0.229, 19.201], [9.751, 3.959, 19.676], [6.508, 5.595, 23.41], [9.956, 6.896, 19.631], [6.508, 8.036, 23.467], [5.105, 6.232, 19.474], [6.513, 9.47, 21.94], [8.266, 0.379, 21.455], [1.301, -0.074, 18.95], [7.37, 8.854, 18.131], [6.506, 4.222, 21.936], [1.44, 3.508, 14.92], [10.005, 2.789, 23.464], [3.008, 0.346, 23.404], [8.259, 6.885, 23.038], [3.007, 2.786, 23.462], [4.266, 6.465, 13.001], [1.206, 8.326, 18.354], [1.26, 8.354, 21.64], [10.004, 5.596, 23.406], [3.011, 9.47, 21.937], [1.759, 5.445, 13.181], [8.004, 2.382, 14.717], [6.679, 3.565, 14.806], [2.842, 9.66, 14.587], [7.498, 6.242, 16.299], [7.319, 8.251, 14.664], [3.918, 4.082, 13.909], [8.162, 9.777, 14.927], [5.654, 2.487, 15.774], [8.287, 6.723, 14.759], [8.597, 5.512, 13.554], [5.333, 0.44, 10.801], [9.776, 10.011, 15.943], [3.132, 1.5, 15.189], [3.217, 3.197, 15.248], [0.134, 0.613, 14.519], [1.169, 5.665, 17.978], [5.473, 10.394, 14.48], [2.736, 0.189, 16.17], [1.094, 9.638, 14.025], [0.253, 8.653, 15.252]]}, "run_times": ["melt and quench of 2 cells with the learned potential PET-MAD, 64 runs (165 atoms): 2,256 to 6,742 s each on 4 vCPUs (AMD EPYC, Intel Xeon).", "r²SCAN relaxation, 128 runs (165 atoms): 96 to 715 s each on 16 vCPUs (AMD EPYC, Intel Xeon).", "HSE06 single point, 4 runs (165 atoms): 383 to 537 s each on 16 vCPUs (AMD EPYC)."]}